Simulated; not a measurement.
{"title": "A matched pair for the selective deposition of Ru: Ru(tmm)(CO)₃, with no inhibitor, on oxidised Co and on SiO₂", "precursor": "Ru(tmm)(CO)₃ [tricarbonyl(trimethylenemethane)ruthenium]", "co-reactant": "H₂ [hydrogen]", "series": ["Selective deposition: Ru(tmm)(CO)₃ [tricarbonyl(trimethylenemethane)ruthenium], with no inhibitor, on two surfaces. The first is each member in turn, and the second is amorphous SiO₂ with 4.1 OH per nm²", "Selective deposition: each precursor, with no inhibitor, on two surfaces. The first is wurtzite CoO(0001) with 5.7 bridging OH per nm² (a model of cobalt's native oxide), and the second is amorphous SiO₂ with 4.1 OH per nm²"], "method": "Plane-wave PAW DFT, on periodic slabs. Learned potentials quenched any glass and proposed the poses and paths, and r²SCAN+rVV10 refined the lowest, so it gives the structures, bond lengths and charges. The other functionals' energies are single points on those structures, with hybrids only where the slab has a gap. A lower pose or path may exist, and only a few sorts of first reaction were searched.", "known_errors": "Such calculations failed our test of whether they predict a measured selectivity. A kinetic rule, which we fixed beforehand, turned their energies into a call of growth on one surface, on the other, or with no selectivity. It was right for 22 of 50 published cases (44%), where always saying “no selectivity” is right for 25. Of the 25 selective cases it got 6 and had 3 backwards, and it called 9 of the other 25 selective. Where all the functionals agreed it was right for 19 of 38. On 24 further cases it got 11, as does that same guess. This tests the slabs, the energies and that rule together, and says nothing of any one energy's accuracy. The simpler comparisons of rates that are given here weren't tested themselves, and neither they nor the methods' agreement should be read as a forecast of whether or where a film grows. Each surface is one small, ideal patch, which is taken to stay as it is. A rate is that of the most reactive site that was found, however scarce, so a face with few such sites can seem as reactive as one with many. Steps, grain boundaries, dirt, later reactions, the precursor's decomposition in the gas and the growth of nuclei are left out, so a ratio of first steps' rates isn't a film's selectivity. This method's transition states missed our check against measurements: r²SCAN+rVV10 put 18 of 19, mostly of small molecules on silicon and metals, lower against the gas than experiments do, and was off by 0.38 eV on average (76% of their mean size, or 3.7 decades in a rate at 250 °C), and rev-vdW-DF2 by 0.30 eV (59%). A second check judged r²SCAN+rVV10's mean errors by pass marks that we fixed beforehand. Its measurements are mostly of small molecules, and its desorptions mostly of weakly bound ones, near 200 K. The 55 free-energy barriers to desorption from metals were 22% off, mostly too high, which passes, but is no better than guessing one value for all (rev-vdW-DF2 was 30% off, mostly too low, and misses). Without Au and Ag r²SCAN+rVV10's error is 32%, which would miss. The 31 on bare oxides and graphite were 18% off, which passes (rev-vdW-DF2 was 29% off, and misses). The 20 prefactors of desorption were 1.5 decades off, mostly too high, which only just passes, but is no better than guessing one value for all. The 16 free-energy barriers to a first reaction on metals were 26% off, mostly too low, which misses (rev-vdW-DF2 was 26% off, mostly too low, and misses). The 14 free-energy barriers to a layer's decomposition on metals were 51% off, mostly too high, which misses, and is no better than guessing one value for all (rev-vdW-DF2 was 50% off, and misses). The worst was four times too high, in a perfect layer that left its fragments no free site, and 3 more layers gave no value. The 10 chances that a precursor reacts at a collision were 4.2 decades off, too high in 8, which misses, and is no better than guessing one value for all (rev-vdW-DF2 was 4.0 decades off, too high in 8, and misses). About half of those references are our estimates from the dose that saturates a face, whereas the calculation is for its best site. The 12 chances that H₂ or CH₄ reacts at a collision with a metal were 1.6 decades off, too high in 12, which passes (rev-vdW-DF2 was 1.0 decades off, too high in 10, and passes). The 43 full layers' densities were 27% off, which misses. On metals the outcome was right for 42 of 43 molecules that react on heating, and 18 of 27 that leave whole, which misses. Another 5 of its slowest cases hadn't ended. No rate was checked for a precursor of Mo, Ru or Hf, on a native oxide, or for any precursor on a layer. On the cobalt oxide, rev-vdW-DF2 and optB88-vdW nearly close the slab's gap (to 0.1 and 0.2 eV, against 0.9 in r²SCAN+rVV10 and 2.6 in HSE06-D3(BJ)), so their values there deserve less trust. For two layers' loss by heat they put the products 0.4 to 1.1 eV (18 to 36%) below r²SCAN+rVV10's, where HSE06-D3(BJ) put them 0.3 eV above. The SiO₂ slab isn't in its lowest form. The values here count from the slab as it was prepared, unless they say otherwise.", "definitions": "Energies are electronic ones, in eV, with no zero-point term. A binding energy, a top and a reaction energy count from the surface and the molecule apart, and are negative where they lie lower. A reaction's top is its highest saddle, or what stands in for one, and its products may lie higher still. Its barrier is that top above the whole molecule's bound state, as it's given. No barrier was searched between that state and the gas or a path's start, so the desorption barrier is taken as the binding's size. A reaction's values are those of the site where its path was followed, and its product may lie lower at another. A table of the fastest reaction's rates takes each method's own fastest at each temperature. A star marks what is bound to the surface, and ·H a molecule or ligand that has taken up a hydrogen.", "rates": {"about": "Rates are by transition-state theory, from each named method's energies on r²SCAN+rVV10's structures, with a value for each temperature. The spread is the range of the methods' logarithms. rev-vdW-DF2 and optB88-vdW are close kin, so their agreement shows little. Gases are ideal, with their translation, rigid rotation, symmetry number and spin. Calculated vibrations are r²SCAN+rVV10's harmonic ones, of the whole molecule and of the surface's light atoms that it engages. A small imaginary one counts as real, and any under 50 cm⁻¹ is raised to that. Estimated vibrations come from a rule of ours, which turns a gas's rigid motions into soft vibrations and is fitted to calculated ones, so their prefactors are only typical ones. On 919 calculated states, most of them outside that fit, it misses the free energy's thermal part by 12% on average (about 13-fold in a rate at 280 °C), and by far more with bulky ligands, so it's shifted to match a like calculated state where there is one. Where H₂ meets a precursor's fragment, the estimate for a top or an added product is instead the median of the like calculated ones, which misses those by 7% on average. Every site is taken to cover 0.2 nm², to match the calculated one, to ignore its neighbours and to trap each molecule that strikes it while it's empty. Desorption follows from that by detailed balance. “At once” marks a constant over kT/h, about 10¹³ s⁻¹, where this theory fails and no spread is given. A reaction's rate is how fast an unreacted site is converted for good, if that were its only reaction. A product can fall back until its by-product leaves, or until a further step uses it up, which is assumed to take a second. Only the time that a site spends unreacted is counted, so a rate can exceed that step's. The rate includes the wait for a molecule, so it can't exceed the collisions, and methods that all reach that limit may still differ on the barrier. Tunnelling, other conformers and a weakly bound molecule's free gliding are left out, so the spread isn't the whole error. These are single steps on an ideal face, and not rates of growth.", "celsius": [150, 250, 350], "pressures_Pa": {"precursor": 10, "co-reactant": 100}}, "surfaces": {"oxidised Co": {"is": "wurtzite CoO(0001) with 5.7 bridging OH per nm² (a model of cobalt's native oxide)", "note": "A real native oxide is disordered, has the metal beneath it, and is closer to Co(OH)₂ and rock-salt CoO, whose Co has six bonds. Wurtzite stands in for those because a rock-salt slab had several orbital states within about 0.1 eV, between which repeated runs differed. No Hubbard U is applied to Co.", "slab's_band_edges_from_the_vacuum_eV": {"r²SCAN+rVV10": {"highest_filled": -4.19, "lowest_empty": -3.25}, "HSE06-D3(BJ)": {"highest_filled": -5.26, "lowest_empty": -2.65}}}, "SiO₂": {"is": "amorphous SiO₂ with 4.1 OH per nm²", "note": "This is one patch of 1.5 nm² of one glass, whose sites differ from each other and from other patches'. It has strained small rings, and hollows about 5 Å deep.", "its_form_here": "These are the values of another form of the surface, 0.02 eV below the prepared one in r²SCAN+rVV10, to which it relaxed once a molecule was taken off.", "slab's_band_edges_from_the_vacuum_eV": {"r²SCAN+rVV10": {"highest_filled": -7.92, "lowest_empty": -1.73}, "HSE06-D3(BJ)": {"highest_filled": -8.86, "lowest_empty": -1.55}}}}, "precursor_on_the_clean_surfaces": {"oxidised Co": {"cell": "1.40 nm², 120 atoms before the gas, 1×1 k-points and 540 eV", "whole_molecule": {"held_by": "no bond or hydrogen bond, going by distances", "shortest_distances_Å": {"its H to the face's Co": 2.53}, "bader_charge_of_the_bound_molecule_e": -0.04, "binding_energy_eV": {"r²SCAN+rVV10": -0.68, "rev-vdW-DF2": -0.44, "optB88-vdW": -0.66, "HSE06-D3(BJ)": -0.67, "spread": "0.24 eV (35%)"}, "vibrations": "calculated", "desorption": {"log10_prefactor_per_second_at_250_C": 17.1, "log10_rate_constant_per_second": {"r²SCAN+rVV10": [10.3, 11.6, 12.4], "rev-vdW-DF2": ["at once", "at once", "at once"], "optB88-vdW": [10.5, 12.6], "HSE06-D3(BJ)": [10.3, 11.6, 12.5]}}}, "fastest_reaction_by_r²SCAN+rVV10_at_250_C": {"equation": "Ru(tmm)(CO)₃ → C₇H₅O₃Ru* + H*, by C–H scission, and then H₂O leaves to the gas, taking the face's OH with it", "sort": "scission of one of its C–H bonds", "lengths_at_its_top_Å": {"C–H, parting": 1.42, "H–O, forming": 1.23, "C–Co, forming": 2.12}, "barrier_eV": {"r²SCAN+rVV10": 0.91, "rev-vdW-DF2": 0.77, "HSE06-D3(BJ)": 0.93}, "top_eV": {"r²SCAN+rVV10": 0.23, "rev-vdW-DF2": 0.33, "optB88-vdW": 0.2, "HSE06-D3(BJ)": 0.26, "spread": "0.13 eV (57%)"}, "desorption_barrier_of_the_by_product_eV": {"r²SCAN+rVV10": 1.34, "rev-vdW-DF2": 1.1, "optB88-vdW": 1.15, "HSE06-D3(BJ)": 1.38, "spread": "0.28 eV (21%)"}, "vibrations": "calculated and estimated", "log10_prefactor_per_second_at_250_C": 12.5}, "other_reactions": [{"equation": "O–H* + Ru(tmm)(CO)₃ → O–Ru(CO)₃(tmm·H)*", "r²SCAN+rVV10": {"top_eV": 0.2}}, {"equation": "Ru(tmm)(CO)₃ → Ru(tmm)(CO)₂* + CO", "r²SCAN+rVV10": {"top_eV": 0.69}}]}, "SiO₂": {"cell": "1.45 nm², 101 atoms before the gas, 1×1 k-points and 540 eV", "whole_molecule": {"held_by": "1 hydrogen bond between its O and the face's H", "shortest_distances_Å": {"its O to the face's H": 2.04}, "bader_charge_of_the_bound_molecule_e": 0.04, "binding_energy_eV": {"rev-vdW-DF2": -0.73, "optB88-vdW": -1.06, "HSE06-D3(BJ)": -0.93, "ωB97M-V": -0.89}, "vibrations": "calculated", "desorption": {"log10_prefactor_per_second_at_250_C": 17.6, "log10_rate_constant_per_second": {"r²SCAN+rVV10": [8.8, 10.5, 11.6], "rev-vdW-DF2": [10.3, 12.7], "optB88-vdW": [6.3, 8.5, 9.9], "HSE06-D3(BJ)": [7.9, 9.8, 11.0], "ωB97M-V": [8.4, 10.2, 11.4]}}}, "fastest_reaction_by_r²SCAN+rVV10_at_250_C": {"equation": "O–H* + Ru(tmm)(CO)₃ → O–Ru(CO)₃(tmm·H)*", "doubts": ["Some of these results are doubtful; see the notes after them."], "sort": "addition of the face's O–H to its tmm ligand and its Ru", "lengths_at_its_top_Å": {"O–H, parting": 1.51, "H–C, forming": 1.3, "Ru–O, forming": 3.41}, "bader_charge_of_the_gas's_atoms_at_its_end_e": 0.73, "barrier_eV": {"r²SCAN+rVV10": 1.03, "rev-vdW-DF2": 0.96, "optB88-vdW": 0.96, "HSE06-D3(BJ)": 1.05, "ωB97M-V": 1.02, "spread": "0.09 eV (9%)"}, "top_eV": {"r²SCAN+rVV10": 0.17, "rev-vdW-DF2": 0.24, "optB88-vdW": -0.1, "HSE06-D3(BJ)": 0.12, "ωB97M-V": 0.13, "spread": "0.34 eV (200%)"}, "vibrations": "calculated", "log10_prefactor_per_second_at_250_C": 12.0, "notes_on_the_results": {"doubts": ["By r²SCAN+rVV10 at 250 °C its product mostly falls back, so its rate rests on the assumed further step, and would be higher if that is quicker.", "Its reaction energy is that of a lower form of the product, to which no way was calculated."]}}, "other_reactions": [{"equation": "Ru(tmm)(CO)₃ → Ru(tmm)(CO)₂* + CO", "doubts": ["Some of these results are doubtful; see the notes after them."], "r²SCAN+rVV10": {"top_eV": 1.03}, "notes_on_the_results": {"doubts": ["Its saddle is very loose, or another motion's."]}}]}}, "co_reactant_on_the_clean_surface": {"oxidised Co": {"cell": "1.40 nm², 120 atoms before the gas, 1×1 k-points and 540 eV", "whole_molecule": {"held_by": "no bond or hydrogen bond, going by distances", "shortest_distances_Å": {"its H to the face's Co": 2.86}, "bader_charge_of_the_bound_molecule_e": -0.01, "binding_energy_eV": {"r²SCAN+rVV10": -0.11, "rev-vdW-DF2": -0.05, "optB88-vdW": -0.08, "HSE06-D3(BJ)": -0.12, "spread": "0.07 eV (64%)"}, "vibrations": "calculated", "desorption": {"log10_rate_constant_per_second": {"r²SCAN+rVV10": [12.8, 12.9, 12.9], "rev-vdW-DF2": ["at once", "at once", "at once"], "optB88-vdW": ["at once", "at once", 13.1], "HSE06-D3(BJ)": [12.7, 12.8, 12.8]}}}, "fastest_reaction_by_r²SCAN+rVV10_at_250_C": {"equation": "OH* + H₂ → H* + H₂O (one of its paths)", "doubts": ["Some of these results are doubtful; see the notes after them."], "sort": "condensation of its H–H with the face's O–H group", "lengths_at_its_top_Å": {"H–H, parting": 0.81, "H–O, forming": 1.74, "Co–H, forming": 1.81}, "barrier_eV": {"r²SCAN+rVV10": 0.41, "rev-vdW-DF2": 0.33, "optB88-vdW": 0.36, "HSE06-D3(BJ)": 0.44, "spread": "0.11 eV (27%)"}, "top_eV": {"r²SCAN+rVV10": 0.3, "rev-vdW-DF2": 0.28, "optB88-vdW": 0.28, "HSE06-D3(BJ)": 0.32, "spread": "0.04 eV (13%)"}, "reaction_energy_with_the_by_product_in_the_gas_eV": {"r²SCAN+rVV10": 0.99, "rev-vdW-DF2": 0.51, "optB88-vdW": 0.64, "HSE06-D3(BJ)": 0.97, "spread": "0.48 eV (48%)"}, "desorption_barrier_of_the_by_product_eV": {"r²SCAN+rVV10": 1.15, "rev-vdW-DF2": 0.73, "optB88-vdW": 0.81, "HSE06-D3(BJ)": 1.19, "spread": "0.46 eV (40%)"}, "vibrations": "calculated and estimated", "notes_on_the_results": {"doubts": ["Its top has no imaginary vibration among the atoms that were moved, so it's very flat, or needs more of the face to move."]}}, "log10_rate_of_the_fastest_reaction_per_site_per_second": {"r²SCAN+rVV10": [-5.0, -2.7, -1.1], "rev-vdW-DF2": [-0.1, 0.9], "optB88-vdW": [-0.9, 0.5, 1.3], "HSE06-D3(BJ)": [-4.8, -1.0]}, "other_reactions": [{"equation": "H₂ → H* + H*", "r²SCAN+rVV10": {"top_eV": 0.29, "reaction_energy_eV": -0.16}, "notes_on_the_results": {"doubts": ["At 250 °C its product mostly falls back."]}}, {"equation": "OH* + H₂ → H* + H₂O (one of its paths)", "doubts": ["Some of these results are doubtful; see the notes after them."], "r²SCAN+rVV10": {"top_eV": 0.2, "reaction_energy_with_the_by_product_in_the_gas_eV": 1.33, "the_same_with_the_product_settled_to_a_lower_form_which_the_rates_do_not_use_eV": 0.99}, "notes_on_the_results": {"doubts": ["Its rate has the by-product leave before the product takes its settled form. If the two go together, the reaction may last more readily than its rate says, by up to 3.2 decades in r²SCAN+rVV10 at 250 °C."]}}]}}, "comparison": {"about": "These are calculated steps on ideal slabs, and no forecast of whether or where a film grows, even where the methods agree. A rule that we built on such steps called 22 of 50 published cases of selective deposition rightly (44%), where always saying “no selectivity” gets 25. What follows comes from the same states as the rates above. The precursor's uptake is how often an empty site gains it for at least a second. Where the bound molecule stays that long, every collision is assumed to count, less any that a calculated saddle before that state turns back. Otherwise it's the collisions times the chance of its likeliest reaction that leaves its central atom there. It has a range where a product can fall back or carry that atom off, or where the whole molecule, if it ignored its neighbours, would fill most sites but leaves within a second, as the further step that uses that state up takes a second or no time. Where r²SCAN+rVV10 has a by-product leave within that second, its calculated exit is the further step, and gives no range.", "log10_of_the_precursor's_uptake_on_oxidised Co_over_that_on_SiO₂": {"r²SCAN+rVV10": ["-4.0 to -0.3", "-3.5 to 0.7", "-2.9 to 2.7"], "rev-vdW-DF2": ["-3.5 to -2.3", "-2.0 to -0.3", "-1.0 to 2.5"], "optB88-vdW": ["-6.5 to -3.0", "-4.4 to -0.6", "-3.0 to 1.7"], "HSE06-D3(BJ)": ["-7.6 to -2.9", "-5.3 to -0.7", "-3.7 to 1.7"], "spread": [4.1, 3.3, 2.7]}, "at_250_C": "By r²SCAN+rVV10, on oxidised Co the precursor is taken up by reacting (Ru(tmm)(CO)₃ → C₇H₅O₃Ru* + H*, by C–H scission, and then H₂O leaves to the gas, taking the face's OH with it), at about 10^-7 s⁻¹, or at about 10^-3 s⁻¹ if the product of another path (O–H* + Ru(tmm)(CO)₃ → O–Ru(CO)₃(tmm·H)*), which can fall back, is used up at once. On oxidised Co part of that reaction's way has no calculated top, so the rate may be too high. On oxidised Co that reaction may have an easier way than the one that is given, so the rate may be too low. On SiO₂ the precursor is taken up by reacting (O–H* + Ru(tmm)(CO)₃ → O–Ru(CO)₃(tmm·H)*), at about 10^-4 s⁻¹. Its calculated uptake is left undecided between the two by all 4 methods."}, "run_times": {"about": "Measured hours of all the calculations that this pair draws on, most of which other records share. A card is a GPU.", "programs": ["dft", "dft", "PET-MAD-S 1.6.0", "PET-OMat-S 1.0.0", "dft-python", "simple-dftd3 1.7"], "r²SCAN+rVV10": {"core_hours": 984.74, "card_hours": 3.01}, "rev-vdW-DF2": {"core_hours": 44.29}, "optB88-vdW": {"core_hours": 44.37}, "HSE06-D3(BJ)": {"core_hours": 93.38, "card_hours": 0.46}, "ωB97M-V": {"core_hours": 29.33, "card_hours": 0.23}, "searches, and other runs": {"core_hours": 306.19, "card_hours": 0.37}}}